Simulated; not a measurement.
{"formula": "Y2ScCu4Ge4", "space_group": "Immm", "property": "optical response and colour of a metal", "method": {"name": "r²SCAN", "program": "dft", "known_error": "In our tests on 21 metals, its reflectance near 633 nm missed the measured one by 4 percentage points in the median, but by 19 to 28 in copper, TiN and AuAl₂, and in an earlier test by 38 in VN."}, "notes": ["The spectrum is that of independent particles, without local fields or spin–orbit coupling. The free electrons' damping isn't calculated, but taken as 0.1 eV. The transitions between bands are smeared by 0.1 eV, and their lifetimes, which would smooth peaks and dips, are left out.", "A reflectance is a flat surface's at normal incidence, and the colour is that of its mirror reflection in daylight. They and ε are means over polarisations. The film is free-standing and has that mean ε, and the sunlight is AM1.5G. The sphere is far smaller than the wavelength, and a value for a range is a mean over photon energy. The dip is the lowest clear local minimum from 390 to 750 nm, and its place is only rough.", "r²SCAN puts the filled d bands of Cu too high, so any transitions from them begin too low, in a true metal by some tenths of an eV.", "The lowest plasmon is taken as the first energy at which ε₁ rises through zero with an ε₂ under 2, or under 5 if that zero is sharp. The strongest peak of energy loss can lie far higher. Over 8 eV ε₁ often grazes zero, so the plasmon can be many eV wide, and another zero could have counted. Its energy hasn't been tested against measurement."], "structure": {"cell": {"a": 4.165, "b": 6.503, "c": 13.751}, "sites": [["Y", "4i", 0, 0, 0.37], ["Sc", "2b", 0, 0.5, 0.5], ["Cu", "8l", 0, 0.1898, 0.1695], ["Ge", "4g", 0, 0.3006, 0], ["Ge", "4j", 0.5, 0, 0.2134]], "relaxed_in": "r²SCAN", "starting_structure": "a calculated one from the Open Quantum Materials Database"}, "values": {"unscreened_plasma_energy_of_free_electrons_eV": 3.19, "least_unscreened_plasma_energy_over_polarisations_eV": 2.43, "polarisation_of_plasmon_and_onset": "along a", "lowest_plasmon_eV": 15.73, "interband_onset_eV": null, "reflectance_percent": {"450 nm": 47, "550 nm": 46, "633 nm": 50, "650 nm": 51}, "permittivity_at_633_nm": {"ε1": 5.1, "ε2": 20}, "dip_in_reflectance": {"wavelength_nm": 560, "reflectance_percent": 46}, "interband_ε2": {"0.5 eV": 35, "0.75 eV": 22, "1 eV": 16, "1.25 eV": 15, "1.5 eV": 20, "2 eV": 19, "3 eV": 17, "5 eV": 9.0}, "colour_CIELAB": {"L*": 74, "a*": 3, "b*": -1, "C*": 3}, "sunlight_absorbed_by_an_opaque_piece_percent": 50, "daylight_through_a_10_nm_film_percent": 26, "width_of_hyperbolic_range_eV": 0.0, "absorption_of_a_small_sphere_in_water_um2_per_um3": {"400 to 700 nm": 12, "700 to 1350 nm": 5.0}, "mean_interband_ε2_from_800_to_2500_nm": 20}, "ground_state": {"method": "r²SCAN", "program": "dft", "energy_above_hull_meV_per_atom": 17, "magnetic_order": "none"}, "notes_on_the_results": {"notes": ["The free electrons' plasma energy is 3.19 eV (4.0 along a, 2.9 along b and 2.4 along c). The plasmon is given for light polarised along a, where the crystal conducts best. That polarisation's ε₁ first rises through zero at 1.04 eV, but with an ε₂ of 15 that is too damped to count as a plasmon. The lowest zero that is sharp, or has little loss, is the plasmon at 15.73 eV.", "Up to 8 eV, the mean ε₂ of the transitions between bands has a local peak of 22 at 1.7 eV. For light polarised along a, the ε₂ of the transitions between bands is already over 1 at 0.3 eV, the lowest energy that is looked at, so no onset is given. A clear window, in which it stays under 1 just above the plasmon, is looked for only where the plasmon lies under 5 eV.", "The absorption of a small sphere of it in water has no strong, clear peak between 0.5 and 5 eV, but rises to 60 μm² per μm³ by 5 eV. The sphere's plasmon needs ε₁ near −3.5 and a small ε₂.", "From 3.20 eV to 4.10 eV, ε₁ is negative for one polarisation and positive for another, and that is the widest of several such stretches. But to count as hyperbolic it has to be larger in size than ε₂ in both, and no such range is 0.05 eV wide. Within that stretch it comes nearest at 3.44 eV, where ε is 3.0 + 14i along a, −2.8 + 14i along b and 1.3 + 14i along c."]}, "run_times": {"this_property": ["r²SCAN single point with independent-particle optics (11 atoms, 432 k-points, 154 bands, k·p interpolation between the k-points): 2.6 min on 4 vCPUs (AMD EPYC)."]}}